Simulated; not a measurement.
{"property": "capture of carriers at a defect's level", "host": "Hf₀.₅Zr₀.₅O₂ in hafnia's polar orthorhombic form, with Hf and Zr in alternate (001) planes", "formula": "HfZrO4", "space_group": "Pc", "defect": "Cr on a site of Hf", "symbol": "Cr_Hf", "level": "(+1/0)", "series": ["Capture at the levels of Cr_Hf in Hf₀.₅Zr₀.₅O₂ in hafnia's polar orthorhombic form, with Hf and Zr in alternate (001) planes", "Capture at the (+1/0) level of Cr_Hf in Hf₀.₅Zr₀.₅O₂ in hafnia's polar orthorhombic form, with Hf and Zr in alternate (001) planes, alone and with a neighbouring defect", "Capture at the (+1/0) level of defects on a site of Hf in Hf₀.₅Zr₀.₅O₂ in hafnia's polar orthorhombic form, with Hf and Zr in alternate (001) planes", "Capture at the (+1/0) level of Cr on a cation's site, in several hosts"], "method": "Every value is calculated by DFT, and not measured, in our plane-wave PAW DFT code. Each is under its method's name: the screened hybrid HSE06; DD-r²SCAN, which is r²SCAN with a share of 1/ε∞ = 0.205 of unscreened exact exchange; the middle-range hybrid HISS; or plain r²SCAN, whose gap is too narrow. The cell has 144 sites, on r²SCAN's lattice, with one mean-value k-point and smooth cutoffs centred on 510 eV (HSE06 and HISS) and 540 eV (DD-r²SCAN and r²SCAN). Each charge's start came from a search of many sites, shapes and spins in r²SCAN and HSE06. HSE06 relaxed those starts. To find two states that a downhill path joins, one charge's structure is then given the other charge and relaxed. Each method relaxed both states at those spins, and followed each along the line through the minima, with closed shells kept unpolarised. Lower electronic states were searched for at both minima's structures, and not at the other points. The points take a looser SCF tolerance than the default, which moved a test's energy by under 0.2 meV. Where the carrier leaves its orbital on the defect, the difference of the two curves is extended as a straight line. Levels have Kumagai and Oba's correction (Phys. Rev. B 89, 195205), and count from that method's own band edges. The ions beyond the cell are added, as a second vibration that a point charge displaces, to the relaxation energies, Huang–Rhys factors, light, barriers and cross-sections. Cross-sections follow Alkauskas, Yan and Van de Walle (Phys. Rev. B 90, 075202), on each method's anharmonic curves. All take HSE06's electron–phonon coupling with the bands within 26 meV of the edge, uncorrected for the cell's charge, and a point charge's Sommerfeld factor at HSE06's harmonic mean mass. That analysis is by our own code. There is no spin–orbit coupling, dispersion term, vibrational entropy or narrowing of the gap by vibrations.", "lab_check": {"result": "This kind missed most of the marks that were set before it was compared with measurements. Only its levels passed. The figures are HSE06's, mostly for Si, Ge and GaN, and no gate oxide or silicon nitride was checked.", "levels": "Passed in HSE06 and DD-r²SCAN, and missed in the other two. 55 of 57 were found, and missed by 0.13 eV on average (10% of the gap), and by up to 0.67. DD-r²SCAN's missed by 0.13, HISS's by 0.18 and r²SCAN's by 0.28. Differences within a host missed by 0.14 eV, which is 90% of their mean size, though those over 0.2 eV had the right sign in 93% of pairs. The only three in oxides (Ga₂O₃ and ZnO) were all about 0.4 eV too shallow (34 to 71% of their depth). HSE06's gaps of GaN and AlN are 8% too narrow, and the other hybrids' 5 to 16% too wide. Oxides' gaps may be further off.", "relaxation_energies": "Missed. 20 were too large by 0.17 eV on average (53% of the measured mean), as an offset and not a factor, and the other hybrids' were larger still. In GaN about 0.07 eV of that comes from how the measured ones are defined. Changes within a host were good to 28%, and those over 0.1 eV had the right sign in 96% of pairs. Ten phonon energies were 37% too low, largely as they leave out the ions beyond the cell.", "light": "Missed. All 16 energies were too low, by 0.45 eV on average (17%; DD-r²SCAN's missed by 12% and HISS's by 11%) and by up to 1.3 in ZnO, though changes over 0.2 eV within a host all had the right sign. Ten widths in GaN were within 11% on average, but their order was unreliable.", "cross_sections": "Missed badly. 30 of 44 got a value. The 16 that release under three times their relaxation energy were off by a median factor of 10, and by up to 10⁵. The other 14 were off by a median factor of about 6,000, and by up to 10¹⁰ or more, nearly all too low, as were all 7 at attractive centres.", "barriers": "Missed. The cross-sections' own had a value for only 11, which missed by 0.02 eV on average, or as much as their size. Of the 16 classical barriers on the curves, 8 were under 0.1 eV, and the rest were 0.12 to 2.3 eV. So a high barrier or a small cross-section here doesn't show that the real capture is slow."}, "known_error": "A random sample, of 69 levels of 25 defects, was repeated in HSE06 in a cell about twice as large, at one k-point. In gaps over 2 eV the levels moved by 0.3% of the gap on average, the relaxation energies by 1.5% of their mean and the barriers by 5% of theirs. In narrower gaps those were 1.3%, 7% and 27%, the last mostly in a few cases. Cross-sections typically moved under twofold, but at worst by over 10⁵ (in Ge). By the later, fuller set of those repeats, about one in nine distances between the minima, and one in seven Huang–Rhys factors, moved by 10% or more. Searching 26 crossings in all coordinates changed their barriers by about 20% of their mean, and lowered 5 by over 0.1 eV. In a small cell, VASP's HSE06 repeated 172 sums of the two relaxation energies to 0.3% of their mean in the wider gaps, and to 0.5% in the narrower. In one more it ended in another electronic state, and was 55% higher. A barrier that rests on an extended curve is rough. Searching 47 defects again, with three times the random moves, found a state that was over 0.1 eV lower at 5 of their 154 stable charges (3%), all in oxides.", "definitions": "Q is the mass-weighted distance along the straight line from the higher charge's minimum (x = 0) to the lower's (x = 1). A charge's relaxation energy is its energy at the other's structure above its own minimum. Its phonon energy is from the cell's curvature along Q about that minimum, and its Huang–Rhys factor counts the phonons in its relaxation. A barrier on the curves is the least classical energy at which the two states meet, with the carrier at its band's edge. Tunnelling or a crossing off the line can make a real activation energy far lower, and a repulsive centre's field adds to it. Marcus's is (released − λ)²/4λ, for the mean relaxation energy λ, where the two are within twofold. A capture is inverted if it releases more than the final charge's relaxation energy. Light's energies are vertical ones, between the level and that band's edge. They're given where they lie in the gap and both charges keep the carrier on the defect, and don't show that it glows. A width is at half height, for a Gaussian. It takes one vibration along the line for all those in the cell, and so is narrower than they would give wherever soft and stiff ones both take part. A cross-section is for direct capture by many phonons alone, into one final structure, and is the coefficient over √(3kT/m), with the density-of-states mass. It leaves out capture through excited or hydrogen-like states, other vibrations, Auger capture and light, so a real one can be far larger. The carrier is taken to be in its band, though many oxides trap holes by themselves. A host's atom between the sites, with an empty site beside it, has sometimes just swung aside by about 1 Å, with its bonds whole. A small v is a vacancy.", "notes_with_values_in_HSE06_unless_they_name_another_method": ["In this host HSE06 traps a hole with no defect, about 0.35 eV from its band's edge. So a defect binds one only by as much as its level is deeper than that."], "band_gap_eV": {"HSE06": 5.62, "DD-r²SCAN": 6.33, "HISS": 6.49, "r²SCAN": 4.47}, "level_above_valence_band_eV": {"HSE06": 1.07, "DD-r²SCAN": 1.2, "HISS": 1.15, "r²SCAN": 0.74}, "distance_between_the_minima_u½Å": {"HSE06": 3.21, "DD-r²SCAN": 3.15, "HISS": 3.4, "r²SCAN": 2.81}, "longest_move_of_an_atom_Å": {"HSE06": 0.31, "DD-r²SCAN": 0.3, "HISS": 0.34, "r²SCAN": 0.26}, "part_of_each_relaxation_energy_from_ions_beyond_the_cell_eV": 0.29, "states": [{"charge": 1, "net_spin_μB": 1, "structure_in_HSE06": "One Cr lies 0.33 Å from a 7-fold site of Hf, with 6 O at 1.59 to 2.13 Å.", "relaxation_is_a_rough_one_from_an_extended_curve_in": "r²SCAN", "relaxation_energy_eV": {"HSE06": 1.19, "DD-r²SCAN": 1.12, "HISS": 1.15, "r²SCAN": 0.98}, "phonon_energy_meV": {"HSE06": 30, "DD-r²SCAN": 30, "HISS": 31, "r²SCAN": 30}, "Huang_Rhys_factor": {"HSE06": 34.0, "DD-r²SCAN": 31.0, "HISS": 31.0, "r²SCAN": 27.0}}, {"charge": 0, "net_spin_μB": 2, "structure_in_HSE06": "One Cr lies on a 7-fold site of Hf, with 6 O at 1.79 to 2.14 Å.", "relaxation_energy_eV": {"HSE06": 1.33, "DD-r²SCAN": 1.34, "HISS": 1.47, "r²SCAN": 1.12}, "phonon_energy_meV": {"HSE06": 29, "DD-r²SCAN": 29, "HISS": 29, "r²SCAN": 29}, "Huang_Rhys_factor": {"HSE06": 40.0, "DD-r²SCAN": 39.0, "HISS": 44.0, "r²SCAN": 32.0}}], "electron_capture": {"reaction": "Cr_Hf(+1) + e⁻ → Cr_Hf(0)", "centre": "attractive", "energy_released_eV": {"HSE06": 4.55, "DD-r²SCAN": 5.13, "HISS": 5.34, "r²SCAN": 3.73}, "barrier_rests_on_an_extended_curve_in": "HSE06", "barrier_on_the_curves_eV": {"DD-r²SCAN": "over 2.5", "HISS": "over 2.5"}, "Marcus's_barrier_eV": {"HSE06": 2.14, "DD-r²SCAN": "over 2.5", "HISS": "over 2.5", "r²SCAN": 1.69}, "emitted_light_eV": {"HSE06": 3.22, "DD-r²SCAN": 3.8, "HISS": 3.87, "r²SCAN": 2.6}, "its_width_at_0_K_eV": {"HSE06": 0.55, "DD-r²SCAN": 0.56, "HISS": 0.57, "r²SCAN": 0.53}, "absorbed_light_that_frees_the_carrier_eV": {"DD-r²SCAN": 6.25, "HISS": 6.49}, "doubts_on_the_cross_section": "In HSE06 the capture releases over three times its relaxation energy, where one vibration gives far too little, and other routes usually take over. An attractive centre often captures much faster through its hydrogen-like states.", "direct_multiphonon_cross_section_at_300_K_cm²": {"HSE06": "under 1e-24", "DD-r²SCAN": "under 1e-24", "HISS": "under 1e-24", "r²SCAN": "under 1e-24"}, "in_HSE06": {"coupling_eV_per_u½Å": 0.025, "coupling_taken_at": "Cr_Hf(0)", "Sommerfeld_factor_at_300_K": 9.2}}, "hole_capture": {"reaction": "Cr_Hf(0) + h⁺ → Cr_Hf(+1)", "centre": "neutral", "energy_released_eV": {"HSE06": 1.07, "DD-r²SCAN": 1.2, "HISS": 1.15, "r²SCAN": 0.74}, "barrier_rests_on_an_extended_curve_in": "DD-r²SCAN and r²SCAN", "barrier_on_the_curves_eV": {"HSE06": 0.0, "DD-r²SCAN": 0.0, "HISS": 0.0, "r²SCAN": 0.02}, "Marcus's_barrier_eV": {"HSE06": 0.01, "DD-r²SCAN": 0.0, "HISS": 0.0, "r²SCAN": 0.02}, "emitted_light_eV": {"DD-r²SCAN": 0.08}, "absorbed_light_that_frees_the_carrier_eV": {"HSE06": 2.4, "DD-r²SCAN": 2.54, "HISS": 2.63, "r²SCAN": 1.86}, "direct_multiphonon_cross_section_at_300_K_cm²": {"HSE06": 6.6e-16, "DD-r²SCAN": 7.9e-16, "HISS": 9.7e-16, "r²SCAN": 3.2e-16}, "its_range_among_the_hybrids_in_decades": 0.2, "in_HSE06": {"coupling_eV_per_u½Å": 0.0047, "coupling_taken_at": "Cr_Hf(+1)", "Sommerfeld_factor_at_300_K": 1.0, "coefficient_at_300_K_cm³_per_s": 4.8e-09, "cross_section_cm²": {"150 K": 1.1e-15, "450 K": 4.7e-16}, "its_activation_energy_near_300_K_eV": -0.02}}, "agreement_between_methods": {"the_level_lies": {"in the gap's lower half": "HSE06, DD-r²SCAN, HISS and r²SCAN"}, "the_lower_barrier_on_the_curves_is": {"the hole's": "HSE06, DD-r²SCAN, HISS and r²SCAN"}, "the_electron's_capture_is": {"inverted": "HSE06, DD-r²SCAN, HISS and r²SCAN"}, "the_hole's_capture_is": {"not inverted": "HSE06 and r²SCAN", "inverted": "DD-r²SCAN and HISS"}, "range_of_λ_among_the_hybrids_as_percent_of_its_mean": 7}, "atoms_in_HSE06": {"orbital_that_takes_the_carrier": "By Löwdin's projections at x = 0.5 and one k-point, which can make like atoms differ, it has 60% on Cr1 (mostly d), 22% on O1 (mostly p) and 6% on O2 (mostly p), and 1% on the half of the atoms that is furthest from the defect.", "bonds_and_near_distances_that_change_most_Å_from_+1_to_0": ["Zr2–O1 2.707 → 2.325", "Hf1–O1 2.619 → 2.322", "O1–Cr1 1.592 → 1.786", "O2–Cr1 1.831 → 1.950", "Zr2–O7 2.157 → 2.253", "Zr1–O2 2.242 → 2.146"], "columns": "atom | place at x = 0, in Å from the defect's middle | move to x = 1, in Å | moments at x = 0 and 1, in μB | Bader charges likewise", "nearest_atoms": ["Cr1 | 0.00 0.00 0.00 | -0.09 -0.02 -0.02 | 1.13 1.98 | 2.25 2.14", "O1 | -1.03 -1.01 -0.66 | -0.04 -0.29 -0.10 | -0.17 -0.03 | -0.86 -1.19", "O2 | 1.49 -0.82 -0.68 | -0.04 -0.10 -0.13 | 0.01 0.02 | -1.22 -1.30", "O3 | 0.27 -0.86 1.62 | 0.00 -0.02 -0.02 | 0.03 0.00 | -1.23 -1.26", "O4 | 0.62 1.32 -1.27 | -0.01 -0.01 -0.01 | 0.00 -0.02 | -1.27 -1.30", "O5 | 1.03 1.43 1.16 | -0.03 -0.01 -0.02 | -0.01 0.00 | -1.34 -1.34", "O6 | -1.53 1.09 1.00 | -0.06 -0.04 0.02 | 0.00 0.01 | -1.32 -1.34", "Zr1 | 2.02 0.12 -2.64 | -0.03 -0.02 0.02 | 0.01 0.01 | 2.74 2.74", "Zr2 | -0.56 -2.62 -2.79 | -0.01 0.07 0.13 | 0.00 0.01 | 2.72 2.74", "Hf1 | -3.03 -2.59 -0.04 | 0.10 0.06 -0.04 | 0.00 0.00 | 2.77 2.78", "O7 | 0.98 -3.57 -3.96 | 0.01 0.00 0.03 | 0.00 0.00 | -1.38 -1.38"]}, "curves_in_HSE06": {"columns": "x | Q in u½Å | the cell's energy in eV above its own minimum, of Cr_Hf(+1) | of Cr_Hf(0). Brackets mark a point that the curve leaves out, as one charge's electrons are changing their state there or before it, and a dash one that wasn't obtained.", "points": ["-1.38 | -4.43 | 2.609 | (6.533)", "-1.04 | -3.33 | 1.415 | 4.697", "-0.70 | -2.26 | 0.620 | 3.207", "-0.37 | -1.19 | 0.162 | 2.018", "0.00 | 0.00 | 0.000 | 1.047", "0.25 | 0.80 | 0.066 | 0.581", "0.50 | 1.61 | 0.250 | 0.256", "0.75 | 2.41 | 0.536 | 0.064", "1.00 | 3.21 | 0.905 | 0.000", "1.37 | 4.40 | (1.292) | 0.146", "1.74 | 5.60 | – | 0.629", "2.08 | 6.68 | – | 1.447", "2.39 | 7.69 | – | 2.654"]}, "host_crystal": {"primitive_cell_Å": ["0.0000 5.0511 0.0000", "-0.0077 0.0000 5.0781", "5.2654 0.0000 -0.0080"], "supercell_matrix": [[-2, 1, -1], [1, -2, -1], [-1, -2, 1]], "nearest_image_Å": 12.5, "means_over_directions_in_r²SCAN": {"optical_permittivity": 4.88, "static_permittivity": 23.6, "mean_longitudinal_optical_phonon_meV": 83}, "masses_of_one_band_and_valley_in_HSE06": {"electron": {"density_of_states": 1.8, "harmonic_mean": 1.8}, "hole": {"density_of_states": 2.5, "harmonic_mean": 1.7}}}, "run_times": ["HSE06 relaxation and search for lower electronic states in our DFT code, 3 runs (144 atoms): 32 to 49 s each on one H100.", "HSE06 in our DFT code: both charges' relaxations, the points of both curves, and the searches for lower electronic states (144 atoms): 313 s on one H100.", "HSE06 relaxation of the perfect supercell, and band edges in the primitive cell, in our DFT code (144 atoms): 24 s on one H200.", "HSE06 electron–phonon couplings with the band edges in our DFT code (144 atoms): 197 s on one H100.", "DD-r²SCAN in our DFT code: both charges' relaxations, the points of both curves, and the searches for lower electronic states (144 atoms): 382 s on one H100.", "DD-r²SCAN relaxation of the perfect supercell, and band edges in the primitive cell, in our DFT code (144 atoms): 24 s on one H200.", "HISS in our DFT code: both charges' relaxations, the points of both curves, and the searches for lower electronic states (144 atoms): 397 s on one H100.", "HISS relaxation of the perfect supercell, and band edges in the primitive cell, in our DFT code (144 atoms): 34 s on one H200.", "r²SCAN in our DFT code: both charges' relaxations, the points of both curves, and the searches for lower electronic states (144 atoms): 1,447 s on 32 vCPUs (AMD EPYC 9755).", "r²SCAN relaxation of the perfect supercell, and band edges in the primitive cell, in our DFT code (144 atoms): 17 s on 32 vCPUs (AMD EPYC)."]}